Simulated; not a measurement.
{"material": "amorphous SiO₂/largely crystalline HfO₂ with an oxide layer of 75% Mo and 25% Gd", "family": "dipole layers between amorphous silica and largely crystalline hafnia", "design": {"dopant": "Mo", "codopant": "Gd", "share": 25}, "added_cations_1e14_per_cm2": {"Gd": 1.81, "Mo": 5.44}, "method": "Learned potentials made this structure. NEP89 quenched the two films, and PET-MAD relaxed them, and then, with every mass set to 25 u, melted the middle of the stack at 5000 K, held it at 3200 K for 4.5 ps, cooled it to 1400 K in 9 ps and then to 100 K, and relaxed it. r²SCAN in VASP at 420 eV (PAW, Γ point, dipole correction) then relaxed it for up to 12 steps, towards 0.12 eV/Å. Atoms tagged 0 stayed where the potentials put them, and those tagged 2 moved as one body. A threshold shift is the vacuum step of a blank, which is the same stack with a layer of HfO₂, less this stack's. The learned potential is poor for open 4f shells, so it melted Y in place of Gd, and only the DFT relaxation tells the two apart. There Gd is trivalent, with its 4f electrons held in the core, so their levels are left out of the gap. Our DFT code has no PAW file of Eu, Gd or Yb with 4f in the core, so VASP calculated these cells. The undoped ones are our DFT code's.", "check_against_measurements": "This method missed its check: for six elements, differences between mean shifts were 0.32 V off, where 0.25 was allowed and predicting no change gives 0.44. That supports a large change's direction, and not its size. The other quantities are unchecked. Measured with Gd alone, in other stacks: about −0.35 V from a cap of unknown dose, though +0.11 V without the gate's silicon overlayer (Caraveo-Frescas et al., Applied Physics Letters, 2012). No measured shift was compared for Mo.", "limits": "There is no silicon channel, gate metal or fixed charge, and the layer was put at the interface by hand. The potentials have no explicit long-range electrostatics. PET-MAD's energies favour large dipoles more than r²SCAN's do, so it probably exaggerates differences between layers. The slab's free faces can set its gap. The melt's height is fixed by an assumed volume for each oxide, which the added thickness mostly repeats.", "note": "This is one small glass. Its step scatters from glass to glass by 0.6 to 1.2 V, depending on the layer, so only the mean of many is a prediction. A state's shares are of its weight inside VASP's PAW spheres, and another division would give other shares.", "zero_of_the_shifts": "The blank only adds HfO₂ to HfO₂, which should shift nothing, yet its vacuum step lies 0.26 ± 0.05 V from that of the stack with no layer, for an unknown cause. So the zero of these shifts is unsure by about that much, and those from the blank were mostly more negative than the measured ones.", "threshold_shift_of_all_cells_V": {"mean": -0.372, "standard_error": 0.076, "cells": 127, "mean_from_the_stack_with_no_layer": -0.111}, "r2SCAN": {"vacuum_step_hafnia_less_silica_eV": -0.903, "slab_gap_eV": 1.845, "highest_filled_state_shares": {"O": 0.93, "Si": 0.0, "Hf": 0.06, "Mo": 0.0, "Gd": 0.0}, "lowest_empty_state_shares": {"O": 0.22, "Si": 0.0, "Hf": 0.04, "Mo": 0.7, "Gd": 0.04}, "threshold_shift_V": -0.387, "largest_force_left_eV_per_angstrom": 0.33, "dopants": {"Gd": {"effective_coordination_number": 5.11, "oxygen_bond_angstrom": 2.257, "share_of_its_oxygens_on_Si": 0.27, "share_of_its_oxygens_on_Hf": 0.36}, "Mo": {"effective_coordination_number": 4.47, "oxygen_bond_angstrom": 1.831, "share_of_its_oxygens_on_Si": 0.07, "share_of_its_oxygens_on_Hf": 0.57}}, "Si_O_Si_bridges": 45, "oxygens_on_one_Si": 6, "O_O_bonds": 0}, "structure_from_the_learned_potentials": {"cell_angstrom": [10.5, 10.5, 30.0], "elements": "O O O Si O Si Si Si Si O O O Si O O Si O O Si O Si O O Si O Si O Si O Si O O O O O Si O O Si O Si O O O O O O Si O O O O O O O Si O Si Si Si Si O Si O O O O O Si O O O O Hf O Hf Hf O O O O O O O O O Hf Hf O O O Hf O Hf O O O O Hf O Hf O O O Hf O Hf Hf O O O O Hf Hf Hf O Hf Hf O Hf O O O Hf Hf Hf O O O Hf O Hf O O O O O O O O Hf O O O Mo O O O Mo O Mo O Mo O Mo O O O O O O Gd O O O O O O O O O Mo Gd", "tags": "10100111100101111100001100001000111111010101001000010001111010110101010022122122122221112121112222212211211121221221111211112212122111212111122211111111111111111111111111111", "positions_angstrom": [[2.877, 5.47, 10.119], [8.64, 5.703, 7.406], [2.058, 9.836, 9.116], [5.654, 4.928, 6.597], [6.681, 10.021, 8.706], [5.9, 0.917, 8.954], [9.362, 4.723, 14.133], [2.586, 6.574, 11.294], [1.678, 4.831, 9.17], [6.353, 4.644, 8.043], [8.553, 8.902, 7.288], [10.312, 1.788, 11.401], [1.719, 0.686, 8.387], [7.945, 0.92, 11.911], [6.957, 6.096, 11.293], [9.344, 0.416, 11.175], [4.448, 0.835, 9.717], [10.132, 9.872, 12.093], [2.967, 1.622, 5.818], [2.766, 3.223, 5.507], [8.082, 9.222, 8.786], [2.188, 3.916, 7.876], [7.998, 7.962, 9.818], [1.171, 2.403, 10.781], [8.873, 7.211, 5.259], [7.969, 4.474, 8.253], [9.904, 9.843, 5.247], [2.728, 4.519, 6.461], [8.981, 4.947, 12.56], [0.227, 0.651, 5.788], [0.451, 7.987, 6.629], [4.494, 1.259, 5.325], [7.017, 3.493, 11.902], [9.056, 10.316, 9.667], [8.384, 4.486, 9.828], [2.708, 8.386, 9.206], [1.254, 1.815, 9.331], [6.11, 8.685, 11.452], [8.563, 2.838, 5.865], [2.603, 1.891, 11.486], [8.208, 5.837, 5.836], [6.775, 1.912, 9.871], [2.876, 1.287, 7.412], [5.277, 1.592, 12.062], [8.455, 3.114, 7.479], [5.592, 3.574, 5.731], [0.471, 4.404, 14.207], [9.53, 8.482, 6.075], [0.432, 0.506, 7.404], [6.58, 5.996, 5.788], [1.726, 0.815, 5.126], [1.839, 7.739, 10.439], [4.114, 5.325, 6.722], [0.811, 6.047, 8.415], [7.326, 1.817, 5.45], [7.389, 7.677, 11.335], [3.773, 9.956, 11.822], [3.979, 0.989, 11.279], [4.54, 8.61, 11.261], [1.43, 6.865, 7.163], [6.77, 1.963, 11.491], [1.761, 5.754, 6.012], [7.865, 4.759, 11.372], [0.956, 3.974, 10.376], [8.563, 4.352, 5.18], [3.925, 7.251, 11.918], [5.712, 1.647, 7.564], [4.247, 8.482, 9.666], [5.797, 2.002, 5.993], [8.181, 7.895, 12.704], [2.737, 7.598, 7.793], [9.898, 2.016, 5.484], [8.2, 3.034, 23.06], [9.674, 10.033, 24.445], [4.098, 1.433, 21.047], [9.675, 3.033, 24.445], [1.836, 8.283, 23.342], [6.849, 7.918, 21.054], [0.47, 4.781, 24.813], [2.949, 6.533, 23.057], [9.61, 4.654, 20.911], [5.67, 6.535, 22.864], [8.528, 1.285, 24.874], [3.277, 4.783, 24.872], [8.198, 6.536, 23.061], [4.646, 10.284, 15.979], [2.926, 4.869, 19.47], [7.818, 8.129, 19.329], [0.469, 8.284, 24.816], [4.451, 0.648, 18.609], [5.669, 10.034, 22.864], [5.485, 3.027, 20.761], [4.016, 5.245, 17.539], [9.958, 6.304, 17.257], [0.423, 3.033, 22.857], [5.718, 1.283, 24.82], [2.952, 3.034, 23.057], [8.529, 8.286, 24.874], [4.423, 3.032, 24.447], [1.952, 0.048, 19.231], [7.087, 1.285, 23.349], [3.276, 1.284, 24.87], [9.59, 8.648, 20.288], [4.276, 4.723, 21.023], [7.088, 4.784, 23.347], [9.109, 6.457, 19.283], [5.48, 6.388, 20.817], [0.559, 9.966, 20.718], [0.42, 10.032, 22.858], [1.622, 4.936, 21.102], [0.421, 6.534, 22.858], [8.53, 4.786, 24.873], [0.257, 6.532, 20.636], [7.085, 8.285, 23.35], [1.839, 4.782, 23.342], [1.628, 1.344, 21.251], [8.927, 2.831, 16.682], [5.966, 10.373, 17.586], [9.858, 10.373, 18.012], [4.42, 10.033, 24.448], [1.749, 2.942, 19.324], [6.906, 1.531, 21.219], [6.531, 6.144, 18.961], [8.156, 4.62, 19.498], [1.837, 1.284, 23.341], [9.674, 6.534, 24.445], [8.858, 7.964, 17.296], [5.718, 4.783, 24.818], [6.83, 3.066, 19.217], [4.421, 6.532, 24.448], [5.673, 3.033, 22.863], [8.054, 1.384, 19.625], [6.839, 4.786, 21.172], [9.692, 1.111, 20.757], [3.276, 8.283, 24.87], [6.173, 6.443, 16.232], [0.469, 1.284, 24.813], [9.372, 2.916, 19.011], [5.448, 8.375, 14.255], [1.482, 8.186, 21.176], [0.257, 2.926, 20.706], [2.948, 10.034, 23.058], [8.198, 10.034, 23.061], [5.717, 8.283, 24.823], [1.845, 2.777, 15.607], [1.043, 6.02, 18.75], [7.356, 10.098, 19.119], [3.349, 6.79, 14.506], [9.089, 10.059, 16.495], [2.864, 1.958, 16.671], [1.977, 5.752, 14.451], [7.656, 1.35, 17.322], [5.113, 6.636, 17.596], [9.106, 6.05, 15.081], [3.077, 1.451, 19.606], [1.096, 6.449, 15.826], [9.683, 1.004, 15.545], [9.855, 8.985, 15.207], [8.568, 3.506, 14.878], [7.33, 9.651, 16.046], [8.694, 4.751, 17.414], [0.565, 10.257, 13.872], [2.896, 4.252, 15.046], [4.009, 6.742, 19.505], [1.58, 1.693, 14.262], [0.436, 3.17, 16.658], [2.535, 9.304, 14.39], [4.084, 3.118, 19.167], [3.836, 7.823, 16.738], [1.719, 6.056, 12.586], [5.908, 8.436, 18.124], [4.041, 8.804, 15.189], [7.722, 7.735, 14.748]]}, "structure_after_r2SCAN": {"cell_angstrom": [10.5, 10.5, 30.0], "elements": "O O O Si O Si Si Si Si O O O Si O O Si O O Si O Si O O Si O Si O Si O Si O O O O O Si O O Si O Si O O O O O O Si O O O O O O O Si O Si Si Si Si O Si O O O O O Si O O O O Hf O Hf Hf O O O O O O O O O Hf Hf O O O Hf O Hf O O O O Hf O Hf O O O Hf O Hf Hf O O O O Hf Hf Hf O Hf Hf O Hf O O O Hf Hf Hf O O O Hf O Hf O O O O O O O O Hf O O O Mo O O O Mo O Mo O Mo O Mo O O O O O O Gd O O O O O O O O O Mo Gd", "tags": "10100111100101111100001100001000111111010101001000010001111010110101010022122122122221112121112222212211211121221221111211112212122111212111122211111111111111111111111111111", "positions_angstrom": [[2.956, 5.458, 10.018], [8.64, 5.703, 7.406], [2.069, 9.836, 9.114], [5.654, 4.928, 6.597], [6.681, 10.021, 8.706], [5.906, 0.918, 8.95], [9.73, 4.23, 13.891], [2.707, 6.533, 11.218], [1.691, 4.829, 9.154], [6.353, 4.644, 8.043], [8.553, 8.902, 7.288], [10.262, 1.856, 11.352], [1.719, 0.686, 8.387], [7.955, 0.879, 11.921], [7.07, 6.042, 11.337], [9.364, 0.44, 11.162], [4.457, 0.837, 9.718], [10.251, 9.897, 11.975], [2.967, 1.622, 5.818], [2.766, 3.223, 5.507], [8.082, 9.222, 8.786], [2.188, 3.916, 7.876], [8.024, 7.903, 9.737], [1.172, 2.406, 10.786], [8.873, 7.211, 5.259], [7.969, 4.474, 8.253], [9.904, 9.843, 5.247], [2.728, 4.519, 6.461], [9.139, 4.733, 12.456], [0.227, 0.651, 5.788], [0.451, 7.987, 6.629], [4.494, 1.259, 5.325], [7.023, 3.46, 11.914], [9.035, 10.312, 9.667], [8.411, 4.432, 9.808], [2.754, 8.405, 9.188], [1.257, 1.805, 9.341], [6.221, 8.644, 11.411], [8.563, 2.838, 5.865], [2.613, 1.865, 11.471], [8.208, 5.837, 5.836], [6.778, 1.898, 9.888], [2.876, 1.287, 7.412], [5.284, 1.568, 12.075], [8.455, 3.114, 7.479], [5.592, 3.574, 5.731], [0.837, 3.919, 13.766], [9.53, 8.482, 6.075], [0.432, 0.506, 7.404], [6.58, 5.996, 5.788], [1.726, 0.815, 5.126], [1.932, 7.737, 10.446], [4.114, 5.325, 6.722], [0.811, 6.047, 8.415], [7.326, 1.817, 5.45], [7.503, 7.628, 11.274], [3.848, 9.909, 11.8], [3.991, 0.968, 11.279], [4.649, 8.592, 11.194], [1.43, 6.865, 7.163], [6.781, 1.923, 11.508], [1.761, 5.754, 6.012], [7.931, 4.671, 11.351], [1.01, 3.984, 10.381], [8.563, 4.352, 5.18], [4.064, 7.197, 11.803], [5.712, 1.647, 7.564], [4.308, 8.518, 9.604], [5.797, 2.002, 5.993], [8.437, 7.828, 12.547], [2.737, 7.598, 7.793], [9.898, 2.016, 5.484], [8.511, 2.338, 22.657], [9.985, 9.337, 24.041], [4.397, 0.798, 20.743], [9.987, 2.337, 24.041], [2.148, 7.587, 22.938], [7.148, 7.226, 20.696], [0.781, 4.085, 24.409], [3.261, 5.837, 22.654], [9.944, 3.96, 20.543], [5.982, 5.839, 22.46], [8.84, 0.588, 24.47], [3.588, 4.087, 24.468], [8.509, 5.84, 22.657], [4.925, 9.599, 15.752], [3.273, 4.153, 19.129], [8.15, 7.436, 19.01], [0.78, 7.588, 24.412], [4.849, -0.043, 18.372], [5.98, 9.337, 22.46], [5.833, 2.324, 20.367], [4.354, 4.495, 17.186], [10.31, 5.691, 16.98], [0.734, 2.336, 22.453], [6.029, 0.586, 24.416], [3.263, 2.337, 22.653], [8.84, 7.589, 24.47], [4.734, 2.336, 24.044], [2.315, -0.651, 18.842], [7.398, 0.588, 22.945], [3.587, 0.588, 24.467], [9.905, 7.929, 19.991], [4.618, 4.024, 20.644], [7.399, 4.088, 22.943], [9.433, 5.784, 18.965], [5.81, 5.683, 20.451], [0.869, 9.28, 20.3], [0.732, 9.336, 22.454], [1.948, 4.236, 20.729], [0.732, 5.838, 22.455], [8.841, 4.09, 24.469], [0.582, 5.868, 20.287], [7.396, 7.588, 22.947], [2.15, 4.085, 22.938], [1.951, 0.637, 20.848], [9.396, 2.205, 16.378], [6.264, 9.634, 17.321], [10.27, 9.69, 17.885], [4.732, 9.336, 24.044], [2.093, 2.27, 18.973], [7.225, 0.824, 20.81], [6.877, 5.438, 18.619], [8.502, 3.938, 19.143], [2.149, 0.587, 22.937], [9.985, 5.838, 24.041], [9.189, 7.36, 17.046], [6.029, 4.086, 24.414], [7.203, 2.379, 18.835], [4.732, 5.836, 24.044], [5.984, 2.336, 22.459], [8.427, 0.698, 19.256], [7.164, 4.091, 20.792], [10.03, 0.443, 20.414], [3.587, 7.587, 24.466], [6.513, 5.768, 15.932], [0.78, 0.588, 24.409], [9.746, 2.234, 18.652], [5.79, 7.737, 14.035], [1.798, 7.514, 20.782], [0.593, 2.258, 20.338], [3.26, 9.337, 22.654], [8.509, 9.338, 22.657], [6.028, 7.587, 24.419], [2.309, 2.198, 15.348], [1.372, 5.36, 18.414], [7.752, 9.399, 18.741], [3.818, 6.042, 14.176], [9.411, 9.472, 16.37], [3.321, 1.399, 16.442], [2.304, 5.23, 14.176], [8.16, 0.672, 17.013], [5.429, 5.899, 17.287], [9.54, 5.499, 14.925], [3.395, 0.77, 19.283], [1.513, 5.905, 15.592], [10.182, 0.394, 15.438], [10.128, 8.432, 15.015], [9.031, 2.934, 14.587], [7.661, 9.052, 15.813], [9.09, 4.103, 17.109], [0.892, 9.657, 13.68], [3.245, 3.635, 14.641], [4.346, 6.036, 19.133], [1.977, 1.052, 14.07], [0.876, 2.694, 16.325], [2.837, 8.564, 14.162], [4.439, 2.424, 18.801], [4.133, 7.096, 16.463], [1.858, 5.958, 12.488], [6.213, 7.733, 17.83], [4.356, 8.109, 14.955], [8.056, 7.197, 14.547]]}, "run_times": ["melt and quench of 2 cells with the learned potential PET-MAD, 64 runs (173 atoms): 2,677 to 6,083 s each on 4 vCPUs (AMD EPYC, Intel Xeon).", "r²SCAN relaxation in VASP, 128 runs (173 atoms): 1,698 to 10,120 s each on 16 vCPUs (AMD EPYC, Intel Xeon).", "HSE06 single point in VASP, 4 runs (173 atoms): 1,449 to 2,208 s each on 16 vCPUs (AMD EPYC, Intel Xeon)."]}